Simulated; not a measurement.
{"formula": "Cu2CdSiSe2S2", "space_group": "C2", "property": "point defect", "of": {"defect": "Si vacancy"}, "method": {"name": "r²SCAN supercell at one k-point, searched from several starting structures in PBEsol, corrected for its size, and set against HSE06's band edges", "program": "VASP 6.6.1, with our DFT code for the band edges and the permittivity, and pydefect 0.10.1 for the correction"}, "notes": ["Charges from +4 to −4 were calculated, in a supercell of 48 atoms whose images lie 10.3 Å apart. There, at one mean-value k-point, away from Γ, VASP relaxed 59 defect structures with PBEsol, and then, with r²SCAN, the best at each charge that the defect held. A relaxation stops, often at its first step in the second functional, once it is predicted to gain under 4 meV more in the first or 8 meV in the second, and that gain is counted. One that runs out of steps may have up to 50 meV left. The size correction (after Kumagai and Oba) uses a static permittivity of 9.6 to 10.7 by axis.", "At a charge of −2 or above, the vacancy's holes can bond the anions around it in many ways. So further starting structures brought those anions together, or moved one towards the empty site. The most promising new structures, if any, were also relaxed in r²SCAN, and count where it finds them clearly lower. A still lower one isn't ruled out.", "The remaining notes are on the crystal's structure and ground state.", "r²SCAN puts Cu's and Ag's filled d levels too high, so such a compound's gap is typically 0.6 to 1.1 eV too narrow, and can close."], "structure": {"cell": {"a": 11.878, "b": 5.59, "c": 5.598, "beta": 117.18}, "sites": [["Cu", "4c", 0.2504, 0, 0.2791], ["Cd", "2a", 0, 0.4972, 0], ["Si", "2b", 0, 0.018, 0.5], ["Se", "4c", 0.1342, 0.7866, 0.8546], ["S", "4c", 0.1269, 0.2277, 0.4059]], "relaxed_in": "r²SCAN", "starting_structure": "a calculated one from the Open Quantum Materials Database"}, "values": {"host_band_gap_eV": 1.86, "stable_charges": null, "transition_levels": [{"charges": "+2/+1", "above_valence_band_eV": null, "below_conduction_band_eV": null}, {"charges": "+1/0", "above_valence_band_eV": null, "below_conduction_band_eV": null}, {"charges": "0/-1", "above_valence_band_eV": null, "below_conduction_band_eV": null}, {"charges": "-1/-2", "above_valence_band_eV": null, "below_conduction_band_eV": null}, {"charges": "-2/-3", "above_valence_band_eV": null, "below_conduction_band_eV": null}], "formation_energy_with_fermi_level_at_valence_band_top_eV": {"+2": null, "+1": 3.43, "0": null, "-1": null, "-2": null, "-3": null, "-4": null}, "formation_energy_with_fermi_level_in_mid_gap_eV": null, "growth_for_these_energies": {"favours_the_defect": "most", "chemical_potentials_from_elements_at_0_K_eV": {"Si": -0.35}, "in_equilibrium_with": ["the phases into which the crystal would decompose, in its place", "solid CdSe from the Materials Project", "solid Cu₄Si from our own calculations", "solid Cd₄SiSe₆ from the Materials Project", "solid Cu₂CdSiSe₄ from the Materials Project"]}, "unpaired_electrons": {"+2": 0, "+1": 1, "0": null, "-1": null, "-2": null, "-3": null}}, "ground_state": {"method": "r²SCAN", "program": "our DFT code", "energy_above_hull_meV_per_atom": 12, "magnetic_order": "none"}, "notes_on_the_results": {"notes": ["Aligned by the mean electrostatic potential, HSE06's valence-band top lies 0.65 eV below r²SCAN's, and its conduction-band bottom 0.13 eV above r²SCAN's, whose gap is 1.08 eV with the supercell's settings. Unless it is said below, a deep level stays put while those edges move, so its depth changes by that edge's shift.", "At a charge of −1 the hole has a wide orbital made of the band's own states, so that hole's energy is counted from the valence-band top, and moves with it from r²SCAN to HSE06.", "At a charge of −3, with one unpaired electron, its 2 nearest S (at first 2.16 Å away) move about 0.05 Å outwards, and its 2 nearest Se (at first 2.29 Å away) move about 0.05 Å inwards. At a charge of −2, its 2 nearest S (at first 2.16 Å away) move about 0.05 Å outwards, and its 2 nearest Se (at first 2.29 Å away) move about 0.1 Å inwards. At a charge of −1, with three unpaired electrons, its 2 nearest S (at first 2.16 Å away) move about 0.05 Å outwards, and its 2 nearest Se (at first 2.29 Å away) move about 0.05 Å inwards. At a charge of +1, with one unpaired electron and 55% of the atoms' spin on one Se and two S, one Se atom nearby moves 2.3 Å, into the empty site, and then has 2 S at 2.40 to 2.45 Å and 1 Se at 2.50 Å. At a charge of +2, one Se atom nearby moves 2.1 Å, into the empty site, and then has 2 S at 2.31 Å and 1 Se at 2.48 Å.", "These energies put the crystal 12 meV per atom above its competing phases of other formulas, which is within the functional's error, so it is taken as level with them, which narrows the chemical potentials' range or fixes them.", "This method gives each carrier all of its band edge's move from r²SCAN to HSE06, or none of it, though a carrier may really take a part. Carriers that several atoms near the defect share are given none, which may leave the calculated state too low at a charge of +2, +1, −1, −2 and −3. So the energy at a charge of +2, −1, −2 or −3 turns on that, and isn't settled. That leaves the list of stable charges, the formation energy in mid-gap and the levels (+2/+1), (+1/−1), (−1/−2) and (−2/−3) unsettled.", "The closed shell at a charge of 0 came out unstable beside a stable open one, from whose structure it wasn't started. So a lower form or spin of it may have been missed, and its energy and levels aren't settled. That charge may be the lowest in mid-gap, so the energy there isn't settled. The closed shell at a charge of −4 didn't come out stable, but may be, since in r²SCAN the size correction and the valence-band top's move to HSE06's come to over two thirds of its level's height.", "The size correction reaches 3.8 eV, so the energy at a charge of −3 and −4 is less sure. Each charge's spin was chosen at a k-point that splits degenerate levels, and in PBEsol unless another came close there, so a higher one may be the true one. At a charge of +1 and +2 it has in effect become Se on Si's site beside a vacancy of Se. No barrier to that change was calculated, so a plain vacancy may persist, with other levels. Only the nearest neighbours are listed, so longer bonds may be left out.", "Separate calculations, on this crystal or similar ones, suggest that, at a charge of 0, −1, −2, −3 or −4, the vacancy may have a lower structure than this search found. So the values that this is estimated to change most aren't given, and others may be off by some tenths of an eV. The other values and notes are for the structures that were found, which may persist behind a barrier that wasn't calculated."], "on_the_method": {"known_error": "This sort of defect wasn't checked systematically, but donors' levels deeper than 0.1 eV were 0.4 eV from measured ones on average, and anion vacancies' 0.6 eV; formation energies were 0.5 eV off for Schottky and Frenkel pairs, nearly all in halides, and a like calculation of neutral oxygen vacancies was 0.8 eV off."}}, "run_times": {"this_property": ["Our DFT code, r²SCAN single point (8 atoms, 60 k-points): 9 s on 4 vCPUs (Intel Xeon 6975P-C).", "Our DFT code, HSE06 single point with band energies (8 atoms, 5×5×5 k-mesh, bands at 2 k-points): 2.1 min on 16 vCPUs (AMD EPYC).", "Our DFT code, r²SCAN single point with band energies (8 atoms, 128 k-points, bands at 4 k-points): 16 s on 4 vCPUs (AMD EPYC).", "Our DFT code, r²SCAN DFPT Γ-point phonons, permittivity and Born charges with their ground state (8 atoms, 128 k-points, 363-point k-mesh for the density and further k-points of its own for the field's response): 6.0 min on 4 vCPUs (Intel Xeon 6975P-C).", "pydefect, finite-size charge corrections, 58 runs: 2 to 4 s each on 4 vCPUs (AMD EPYC), summing to 2.4 min.", "Its runs, timed or not, include those on the perfect crystal, and any on an element, but not those behind its hull of competing phases."]}}